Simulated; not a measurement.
{"material": "amorphous Hf₅₅Ti₃₀Y₁₅ oxide", "nominal_atomic_percent": {"Hf": 18.8, "O": 65.81, "Ti": 10.26, "Y": 5.13}, "how_its_cells_were_made": "The learned potential PET-MAD-S 1.6 cooled 6 melts of about 101 atoms (starting temperature 4100 to 4400 K) at 89 to 97 K/ps, with its pressure corrected to DFT's, to 45% of their starting temperature, and then to 300 K in a few ps. VASP, in r²SCAN+rVV10 without spin, then relaxed each glass's atoms and volume at 0 K. Springs kept the hot anions from pairing. So fast a quench leaves more disorder than a real glass has, and the composition may really crystallise or unmix.", "cells": 6, "density": {"method": "The volume that VASP's r²SCAN+rVV10 gave after the learned potential's quench.", "known_error": "It was 4% from the measured density (root mean square) in 45 oxide glasses and dense films.", "g_per_cm3": 7.28}, "thermal_conductivity": {"method": "Calculated by the harmonic theory of Allen and Feldman, in r²SCAN+rVV10 without spin, by our plane-wave PAW DFT code. That relaxed each cell's atoms again at its volume, to 0.003 eV/Å, and found its force constants by perturbation theory, at 500 eV and Γ. They were interpolated to 4×4×4 wavevectors, with the long-ranged forces of the Born charges. A mode's diffusivity sums its couplings to the others by the heat flux, and we gave that sum's delta function a Gaussian's standard deviation of 1.1 to 1.2 meV, which is four spacings of the lower half of the modes. The modes have Bose–Einstein statistics, and the structure is frozen at every temperature. Anharmonicity, the long free paths of sound waves, any electrons' heat and a film's interfaces are left out.", "known_error": "It usually reads low, and it failed its check on films. For about 55 bulk oxide glasses at room temperature, it gave a median 0.8 of the measured value, and 0.65 to 1.1 for eight in ten. About a quarter of those were measured as diffusivities, which we multiplied by our own heat capacities. For 19 oxide and nitride films the median was 0.8 too, but that range was 0.5 to 1.6, and it predicted the changes between one laboratory's films no better than assuming none. In–Zn and In–Ga–Zn oxides read 0.45 to 0.75, and no oxide of Hf or Zr could be checked. Other temperatures are nearly unchecked, and the cold values can be much lower still, as Si₃N₄'s was at 100 K.", "numerical_tests": "In tests on three to fourteen oxide cells each, other k-points, a higher cutoff or HSE06 moved the value at 300 K by under 2%. Twice the atoms moved Al₂O₃'s by 2%, and SiO₂'s by −1 ± 8%. VASP's force constants, with our own sum, agreed within 3% in two cells.", "cautions": ["Some of these results are doubtful; see the notes after them."], "at_300_k_w_per_m_k": 0.865, "its_standard_error_over_the_cells": 0.01, "by_cell_at_300_k_w_per_m_k": {"1": 0.86, "2": 0.844, "3": 0.818, "4": 0.855, "5": 0.907, "6": 0.908}, "thermal_diffusivity_at_300_k_mm2_per_s": 0.339, "by_temperature_w_per_m_k": {"100 K": 0.406, "150 K": 0.574, "200 K": 0.703, "250 K": 0.797, "300 K": 0.865, "400 K": 0.951, "500 K": 0.999, "600 K": 1.03}, "notes_on_the_results": {"cautions": ["In cell 2, some interpolated modes away from Γ are imaginary, and are left out."]}}, "minimum_thermal_conductivity": {"method": "Cahill and Pohl's formula, for comparison, with the speeds of sound from Voigt's averages of VASP's r²SCAN+rVV10 elastic constants. For those a learned potential proposed how the ions follow a strain.", "known_error": "For about 75 oxides and nitrides, the value at 300 K was a median 1.0 times the measured one, and 0.7 to 1.6 for eight in ten. Such cells' Young's moduli average about a fifth under the measured ones, so the speeds are probably a tenth low.", "longitudinal_and_transverse_speeds_km_per_s": [4.91, 2.56], "at_300_k_w_per_m_k": 0.94, "at_high_temperature_w_per_m_k": 1.1}, "thermodynamics": {"method": "Our harmonic sums over the same r²SCAN+rVV10 modes of our DFT code, at constant volume.", "known_error": "They weren't checked against measurements. They leave out anharmonicity, expansion, the glass transition and the configurational entropy.", "heat_capacity_j_per_g_k": {"100 K": 0.141, "150 K": 0.215, "200 K": 0.274, "250 K": 0.318, "300 K": 0.35, "400 K": 0.391, "500 K": 0.415, "600 K": 0.429}, "vibrational_entropy_at_300_k_j_per_k_and_mole_of_atoms": 19.5, "zero_point_energy_mev_per_atom": 69.0}, "vibrations": {"method": "Our sums over the same harmonic r²SCAN+rVV10 modes and Allen–Feldman diffusivities of our DFT code, with the cells pooled. A participation ratio is 1 where all atoms share a mode's energy equally.", "known_error": "They weren't checked against measurements. In four cells of various glasses, VASP's wavenumbers agreed within about 5 cm⁻¹ (root mean square). So small a cell describes the lowest band poorly, and overstates a localised mode's participation ratio.", "columns": ["per cent of the modes", "their mean diffusivity in mm²/s", "per cent of the conductivity at 300 K", "their mean participation ratio at Γ", "per cent of the infrared intensity at Γ, by the Born charges of every cell"], "by_wavenumber_per_cm": {"0 to 50": [1.8, 0.809, 5.6, 0.16, 0.2], "50 to 100": [7.1, 0.477, 13.0, 0.22, 0.9], "100 to 150": [9.5, 0.381, 13.7, 0.25, 1.8], "150 to 200": [8.3, 0.35, 10.8, 0.34, 3.6], "200 to 250": [8.1, 0.301, 8.7, 0.4, 7.5], "250 to 300": [7.9, 0.296, 7.9, 0.4, 10.5], "300 to 350": [7.6, 0.299, 7.3, 0.39, 11.1], "350 to 400": [7.1, 0.298, 6.4, 0.37, 11.5], "400 to 450": [7.3, 0.309, 6.3, 0.36, 11.9], "450 to 500": [7.0, 0.302, 5.5, 0.34, 10.0], "500 to 550": [6.4, 0.286, 4.3, 0.31, 9.5], "550 to 600": [5.6, 0.29, 3.5, 0.3, 6.3], "600 to 650": [4.5, 0.29, 2.6, 0.29, 5.4], "650 to 700": [3.1, 0.307, 1.6, 0.28, 2.9], "700 to 750": [3.4, 0.283, 1.5, 0.26, 2.2], "750 to 800": [2.9, 0.216, 0.9, 0.2, 1.6], "800 to 850": [1.6, 0.166, 0.3, 0.1, 2.0], "850 to 900": [0.8, 0.114, 0.1, 0.05, 0.9], "900 to 950": [0.2, 0.066, 0.0, 0.03, 0.3]}}, "dielectric_response": {"method": "Perturbation theory in r²SCAN+rVV10 by our DFT code, on a shifted 2×2×2 mesh, with the ions' part from the harmonic modes at Γ. One soft mode can dominate that part in a cell, so these are medians over every cell.", "known_error": "These weren't themselves checked against measurements. In 356 oxide cells both constants were a median 2% above those of a method in VASP, whose static constant erred by about 25% against measured oxides. That one was 1.6 to 1.8 times too high for five of nine films with much La or Zr, and only 0.4 to 0.6 of the four highest measured constants, those of Nb₂O₅, SrTa₂O₆, LaLuO₃ and a bismuth borate.", "electronic_dielectric_constant": 4.61, "static_dielectric_constant": 22.6, "mean_born_charges_e": {"Hf": 5.12, "O": -2.52, "Ti": 4.73, "Y": 4.01}}, "run_times": ["r²SCAN+rVV10 relaxation, perturbation theory with a field and Allen–Feldman sums in our DFT code, 6 runs (100 to 102 atoms): 641 to 825 s each on 16 vCPUs (AMD EPYC)."]}